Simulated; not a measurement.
{"formula": "Sr2Co(SeO3)2Cl2", "space_group": "P2_1/c", "property": "relaxed structure and formation energy", "method": {"name": "r²SCAN+U (U = 2.3 eV on Co)", "program": "dft", "known_error": "On oxides and halides with a U in our tests, it missed measured formation enthalpies by 0.03 eV per atom and volumes by 1% on average. Its competing phases and elements may have used one too. Put on one zero, their energies agreed within 0.13 meV per atom in nine of ten, but about one magnetic run in fifty ended in another state."}, "notes": ["A learned potential took the relaxation's first steps, and DFT finished it. No distortion of lower symmetry was looked for, except any that an order of spins or orbitals brings, so the crystal may be unstable against one.", "The hull is built from a list of measured and predicted phases of these elements, in the same method. Most of those were relaxed by a learned potential and then loosely by DFT, which in a few left the potential's cell as it was.", "The energies of the metals with a U, and of O₂, F₂ and Cl₂, each have a shift that is fitted to measured formation enthalpies.", "A label such as O1 counts that element's sites, in the structure's order.", "Our list of phases has no other structure of this formula, so none was compared.", "Its gap is called direct or indirect in the zone of the magnetic cell, which is twice as large as the crystal's primitive cell and folds its bands.", "In our tests on oxides, the gap in r²SCAN with a U missed measured ones by 0.5 eV on average, and was about as often too wide as too narrow.", "r²SCAN+U can choose the wrong magnetic order, or give one to a crystal that really has none."], "caution": "Some of these results are doubtful; see the notes after them.", "values": {"formation_energy_eV_per_atom": -1.936, "energy_above_hull_meV_per_atom": 0, "band_gap_eV": 3.67, "gap_is_direct": true, "least_direct_gap_eV": 3.67, "density_g_per_cm3": 4.35, "volume_Å3_per_atom": 16.4, "magnetic_order": "antiferromagnetic", "kind_of_order_is_decided_in_this_method": true, "net_moment_μB_per_formula_unit": 0.0, "dimensions_of_bonding": 3, "is_polar": false, "nearest_neighbours_Å": {"Se–O": 1.67, "Co–O": 2.09, "Co–Cl": 2.5, "Sr–O": 2.51}, "neighbours": {"Sr": "6 O at 2.51 to 2.86 Å and 3 Cl (1 at 3.03, 1 at 3.13 and 1 at 3.40 Å) [1 more O at 3.41 Å]", "Co": "4 O (2 at 2.09 and 2 at 2.10 Å) and 2 Cl at 2.50 Å [CoO₄Cl₂ octahedron, angles 85 to 95°]", "Se": "3 O (1 at 1.67, 1 at 1.72 and 1 at 1.73 Å) [SeO₃ trigonal pyramid]", "Cl": "1 Co at 2.50 Å and 3 Sr (1 at 3.03, 1 at 3.13 and 1 at 3.40 Å)", "O1 and O3": "1 Se at 1.72 to 1.73 Å, 1 Co at 2.09 to 2.10 Å (Se–O–Co 116 to 123°) and 2 Sr at 2.60 to 2.86 Å", "O2": "1 Se at 1.67 Å and 2 Sr at 2.51 and 2.64 Å"}, "shortest_distances_of_other_pairs_Å": {"Sr–Se": 3.46, "Sr–Co": 3.81}, "lowest_mixture_of_other_formulas": [{"formula": "Sr3(SeO3)2Cl2", "space_group": "C2", "share_of_atoms": 0.625, "formation_energy_eV_per_atom": -2.328, "structure_is_from": "the Materials Project"}, {"formula": "Co4(SeO3)3Cl2", "space_group": "Pnma", "share_of_atoms": 0.346, "formation_energy_eV_per_atom": -1.117, "structure_is_from": "the Materials Project"}, {"formula": "SrCl2", "space_group": "Fm-3m", "share_of_atoms": 0.029, "formation_energy_eV_per_atom": -2.837, "structure_is_from": "the Materials Project"}], "energy_above_that_mixture_meV_per_atom": -12}, "structure": {"cell": {"a": 5.371, "b": 6.45, "c": 13.211, "beta": 111.27}, "sites": [["Sr", "4e", 0.2817, 0.201, 0.7666], ["Co", "2a", 0, 0, 0], ["Se", "4e", 0.42, 0.7383, 0.9252], ["Cl", "4e", 0.064, 0.6709, 0.107], ["O", "4e", 0.1261, 0.6235, 0.3794], ["O", "4e", 0.3795, 0.573, 0.8227], ["O", "4e", 0.3838, 0.0785, 0.106]], "relaxed_in": "r²SCAN+U (U = 2.3 eV on Co)", "before_relaxation": {"source": "a calculated one from the Materials Project", "space_group": "P2_1/c", "cell": {"a": 5.425, "b": 6.512, "c": 13.421, "beta": 110.92}, "sites": [["Sr", "4e", 0.2786, 0.2008, 0.7658], ["Co", "2a", 0, 0, 0], ["Se", "4e", 0.4198, 0.7375, 0.925], ["Cl", "4e", 0.0598, 0.6736, 0.1057], ["O", "4e", 0.1243, 0.6238, 0.3795], ["O", "4e", 0.3812, 0.5722, 0.822], ["O", "4e", 0.3826, 0.0772, 0.1055]]}}, "notes_on_the_results": {"notes": ["Through its 3 Cl and 6 O, Sr shares faces with 2 Sr, edges with 2 Sr, 3 Co and 2 Se, and corners with 2 Sr, 1 Co and 2 Se. Through its 2 Cl and 4 O, Co shares edges with 6 Sr, and corners with 2 Sr and 4 Se. Through its 3 O, Se shares edges with 2 Sr, and corners with 2 Sr and 2 Co.", "The formation energy is relative to fcc Sr (ferromagnetic in r²SCAN, unlike the real metal; the moments lower that metal by about 8 meV per Sr atom), Co's fitted energy, trigonal Se, Cl₂'s fitted energy and O₂'s fitted energy.", "The relaxed crystal is itself among the listed phases, one from the Materials Project, and the Materials Project or the COD lists a sample in its space group.", "Occupations of the d shells' natural orbitals, out of 1 for each spin, with U = 2.3 eV on Co: Co, majority 1.00 × 3, 0.99 × 2 and minority 1.00, 0.99, 0.12, 0.10, 0.04.", "The electrons with a U may settle in several states, and this is the lowest that a search found in this cell."]}, "run_times": {"relaxation_and_ground_state": ["The learned potential PET-OMat, first guess at the structure, which DFT may not use (26 atoms): 13 s on 4 vCPUs (Intel Xeon).", "r²SCAN+U single point, 18 runs (spin-polarised): from 11 s (26 atoms, 30 k-points, light settings) to 57 s (52 atoms, 48 k-points) on 16 vCPUs (AMD EPYC), summing to 6.6 min.", "r²SCAN+U single point (26 atoms, 24 k-points, light settings): 14 s on 4 vCPUs (AMD EPYC).", "r²SCAN+U search for the lowest filling of the orbitals (26 atoms, 8 k-points, spin-polarised, light settings): 5.3 min on 4 vCPUs (AMD EPYC).", "r²SCAN+U search for the lowest filling of the orbitals (52 atoms, 9 k-points, spin-polarised, light settings): 43 s on 16 vCPUs (AMD EPYC).", "r²SCAN+U relaxation (26 atoms, 24 k-points, spin-polarised, 7 steps): 28 s on 16 vCPUs (AMD EPYC).", "r²SCAN+U single point with band energies, 2 runs (52 atoms, 48 k-points, spin-polarised): 71 s (bands at 15 k-points) and 2.0 min (bands at 48 k-points) on 16 vCPUs (AMD EPYC).", "Together these used 3.3 vCPU-hours."]}}